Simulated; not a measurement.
{"formula": "CaMg2Pt2", "space_group": "P4/mbm", "property": "optical response and colour of a metal", "method": {"name": "r²SCAN", "program": "dft", "known_error": "In our tests on 21 metals, its reflectance near 633 nm missed the measured one by 4 percentage points in the median, but by 19 to 28 in copper, TiN and AuAl₂, and in an earlier test by 38 in VN."}, "notes": ["The spectrum is that of independent particles, without local fields or spin–orbit coupling. The free electrons' damping isn't calculated, but taken as 0.1 eV. The transitions between bands are smeared by 0.1 eV, and their lifetimes, which would smooth peaks and dips, are left out.", "A reflectance is a flat surface's at normal incidence, and the colour is that of its mirror reflection in daylight. They and ε are means over polarisations. The film is free-standing and has that mean ε, and the sunlight is AM1.5G. The sphere is far smaller than the wavelength, and a value for a range is a mean over photon energy.", "The lowest plasmon is taken as the first energy at which ε₁ rises through zero with an ε₂ under 2, or under 5 if that zero is sharp. The strongest peak of energy loss can lie far higher. Over 8 eV ε₁ often grazes zero, so the plasmon can be many eV wide, and another zero could have counted. Its energy hasn't been tested against measurement."], "structure": {"cell": {"a": 7.827, "c": 2.962}, "sites": [["Ca", "2a", 0, 0, 0], ["Mg", "4g", 0.1248, 0.6248, 0], ["Pt", "4h", 0.3284, 0.8284, 0.5]], "relaxed_in": "r²SCAN", "starting_structure": "a calculated one from the Alexandria database"}, "values": {"unscreened_plasma_energy_of_free_electrons_eV": 5.15, "least_unscreened_plasma_energy_over_polarisations_eV": 4.0, "polarisation_of_plasmon_and_onset": "across c", "lowest_plasmon_eV": 9.24, "interband_onset_eV": null, "reflectance_percent": {"450 nm": 46, "550 nm": 57, "633 nm": 63, "650 nm": 64}, "permittivity_at_633_nm": {"ε1": -7.1, "ε2": 13}, "interband_ε2": {"0.5 eV": 45, "0.75 eV": 31, "1 eV": 19, "1.25 eV": 21, "1.5 eV": 24, "2 eV": 12, "3 eV": 9.9, "5 eV": 5.3}, "plasmonic_quality_−ε1/ε2_at_633_nm": 0.55, "colour_CIELAB": {"L*": 80, "a*": 0, "b*": 10, "C*": 10}, "sunlight_absorbed_by_an_opaque_piece_percent": 37, "daylight_through_a_10_nm_film_percent": 35, "width_of_hyperbolic_range_eV": 0.0, "absorption_of_a_small_sphere_in_water_um2_per_um3": {"400 to 700 nm": 24, "700 to 1350 nm": 4.6}, "mean_interband_ε2_from_800_to_2500_nm": 26}, "ground_state": {"method": "r²SCAN", "program": "dft", "energy_above_hull_meV_per_atom": 76, "magnetic_order": "none"}, "notes_on_the_results": {"notes": ["The free electrons' plasma energy is 5.15 eV (5.6 across c and 4.0 along c). The plasmon is given for light polarised across c, where the crystal conducts best. That polarisation's ε₁ first rises through zero at 4.63 eV, but with an ε₂ of 4.8 that is too damped to count as a plasmon. With such a loss a zero counts only if its width is under a fifth of its energy, and this one's width is more than that energy. The lowest zero that is sharp, or has little loss, is the plasmon at 9.24 eV.", "For light polarised across c, the ε₂ of the transitions between bands is already over 1 at 0.3 eV, the lowest energy that is looked at, so no onset is given. A clear window, in which it stays under 1 just above the plasmon, is looked for only where the plasmon lies under 5 eV.", "At 633 nm, by axis, ε is −11 + 10i across c and 0.17 + 18i along c. Depending on the polarisation, it reflects 69% across c and 51% along c, a contrast of 18 points.", "Between 0.5 and 5 eV, a small sphere of it in water absorbs with its most prominent peak at 4.16 eV, where its cross-section for each volume is 82 μm² per μm³ and ε is −1.9 + 4.3i for the polarisation that absorbs most. The sphere's plasmon needs ε₁ near −3.5 and a small ε₂.", "From 0.92 eV to 1.67 eV, ε₁ is negative for one polarisation and positive for another, and that is the widest of several such stretches. But to count as hyperbolic it has to be larger in size than ε₂ in both, and no such range is 0.05 eV wide. Within that stretch it comes nearest at 1.06 eV, where ε is −23 + 27i across c and 8.2 + 9.6i along c."]}, "run_times": {"this_property": ["r²SCAN single point with independent-particle optics (10 atoms, 324 k-points, 152 bands, k·p interpolation between the k-points): 2.5 min on 4 vCPUs (Intel Xeon)."]}}